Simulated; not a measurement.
{"formula": "Sc3Ru2Cd", "space_group": "P4/mmm", "property": "orbital make-up of the electronic states", "method": {"name": "r²SCAN, with Löwdin's projections of the states", "program": "our DFT code", "known_error": "In our tests on 61 crystals, our DFT code and VASP agreed within 0.05 eV on a centre and 1 point on a share nine times in ten, but another choice of orbitals often changes a share by 10 to 60% of itself, and typically moves a centre by 0.1 eV, or by 0.3 for an early metal's d and 0.7 for a metal's p."}, "notes": ["Our DFT code projects the states on free atoms' orbitals, made orthogonal by Löwdin's method, and our own script averages over energy, so counts and shares are approximate.", "A shell's centre is the mean energy of the middle 80% of its filled states, over all its element's atoms, and its marks are the means around their 10% and 90% points. Its count includes its share of the bonds, so a formally empty shell has one too.", "In our tests against measurement (in arXiv:1505.05245 and arXiv:2007.11150), r²SCAN put the d states of Zn and Cd 1.6 to 3.2 eV too high.", "Energies are from the Fermi level, and states are counted down to −12 eV, or −17 for Sc 3d and Cd 4d. A shell may have gaps between its marks, so its centre is a mean and needn't be a level. Weight in a distant band can pull a mark far out, and the centre too.", "Densities of states are of both spins, and are converged to about 5%, except beside narrow peaks and in dips. Those at the Fermi level are averaged over about 0.1 eV, so beside a steep edge they take in its tail.", "The rest of the states lies in shells that aren't named, such as most elements' outer s, or in no orbital, as between the atoms. Most metals' empty p shells aren't projected on, so their neighbours' counts and shares take in part of that weight.", "The d shell of Sc is wide enough to take in part of the neighbours' states, so its weight in the filled states and at the Fermi level can be too high."], "structure": {"cell": {"a": 3.247, "c": 10.355}, "sites": [["Sc", "1a", 0, 0, 0], ["Sc", "2g", 0, 0, 0.2977], ["Ru", "2h", 0.5, 0.5, 0.1574], ["Cd", "1d", 0.5, 0.5, 0.5]], "relaxed_in": "r²SCAN", "starting_structure": "a calculated one, made by putting other elements into a structure from the Materials Project or the Crystallography Open Database and relaxing it with the learned potential PET-OMat"}, "values": {"filled_shells": {"Sc 3d": {"electrons_per_atom": 1.9, "centre_eV": -1.84, "lower_mark_eV": -3.4, "upper_mark_eV": -0.4}, "Ru 4d": {"electrons_per_atom": 7.6, "centre_eV": -1.95, "lower_mark_eV": -3.1, "upper_mark_eV": -0.9}, "Cd 4d": {"electrons_per_atom": 9.9, "centre_eV": -8.99, "lower_mark_eV": -9.3, "upper_mark_eV": -8.7}}, "states_at_the_fermi_level_per_eV_per_atom": 0.59, "mean_states_per_eV_per_atom_in_ranges_from_the_fermi_level": {"−1.5 to 0 eV": 0.97, "−0.3 to 0 eV": 0.63, "0 to 0.3 eV": 0.49, "0 to 1.5 eV": 0.46}, "shares_at_the_fermi_level_percent": {"Sc 3d": 45, "Ru 4d": 18, "the rest": 37}, "states_at_the_fermi_level_per_eV_per_atom_of_its_element": {"Sc 3d": 0.54, "Ru 4d": 0.31, "Cd 4d": 0.014}}, "ground_state": {"method": "r²SCAN", "program": "our DFT code", "energy_above_hull_meV_per_atom": 0, "magnetic_order": "none"}, "repeats": [{"of": "the analysis of the shells", "report": ["Our own script projected VASP's r²SCAN states of our DFT code's structure on free atoms' orbitals, made orthogonal by Löwdin's method, so counts and shares are approximate.", "Filled states per atom, of the shells that this analysis covers, with their centre, and in brackets their mean energies around the 10% and the 90% mark: Sc 3d, 1.9 electrons at −1.84 eV (−3.42 to −0.38); Ru 4d, 7.6 electrons at −1.95 eV (−3.13 to −0.88); Cd 4d, 9.9 electrons at −8.97 eV (−9.22 to −8.70).", "Energies are from the Fermi level, and states are counted down to −12 eV, or −17 for Sc 3d and Cd 4d. A shell may have gaps between its marks, and a little weight in a distant band can pull either one far out. The d shell of Sc is wide enough to take in part of its neighbours' states, so its count can be too high."]}, {"of": "the analysis of the Fermi level", "report": ["Our own script projected VASP's r²SCAN states of our DFT code's structure on free atoms' orbitals, made orthogonal by Löwdin's method, so counts and shares are approximate.", "States at the Fermi level, per eV and per atom of each element: Sc 3d 0.533, Ru 4d 0.311 and Cd 4d 0.015. So the states there are 45% Sc 3d, 18% Ru 4d and 36% in other orbitals. The d shell of Sc is wide enough to take in part of its neighbours' states, so its share can be too high.", "All the states, of both spins, per eV and atom: 0.586 at the Fermi level. Below it they average 0.632 over 0.3 eV and 0.979 over 1.5 eV, and above it 0.491 and 0.459.", "Within 1.5 eV of the Fermi level, and averaged over about 0.1 eV, that density is highest (1.65) at −1.45 eV. It is lowest (0.26) at +0.70 eV."]}], "notes_on_the_results": {"notes": ["Within 1.5 eV of the Fermi level the density of states, per eV and atom and averaged over about 0.1 eV, is highest (1.64) at −1.45 eV. Within 1.5 eV of the Fermi level it is lowest (0.26) at +0.70 eV."]}, "run_times": {"this_property": ["Our DFT code, r²SCAN single point with density of states (6 atoms, 484 k-points, 2,800-point k-mesh for the density of states): 41 s on 4 vCPUs (Intel Xeon)."]}}